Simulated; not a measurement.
{"formula": "TiZn3", "space_group": "Pm-3m", "property": "magnetic moments under pressure", "method": {"name": "r²SCAN, from cells of slightly less and more volume with the shape and atoms relaxed, at 0 K", "program": "dft", "known_error": "In our tests of r²SCAN on three strongly magnetic metals, the net moment's fall with pressure was within 12% of the measured one in two of them, but three times too small in YFe₂, and in 29 crystals whose d ln m/d ln V was 1 or more, another meta-GGA found no magnetic order in half, and typically differed by a factor of two in the rest."}, "caution": "The crystal's structure or ground state is in some doubt; see the notes after the results.", "values": {"log_moment_slope_with_log_volume": 2.13, "hydrostatic_bulk_modulus_GPa": 112}, "structure": {"cell": {"a": 3.878}, "sites": [["Ti", "1a", 0, 0, 0], ["Zn", "3c", 0, 0.5, 0.5]], "relaxed_in": "r²SCAN", "starting_structure": "a measured one from the Crystallography Open Database"}, "ground_state": {"method": "r²SCAN", "program": "dft", "energy_above_hull_meV_per_atom": 1, "magnetic_order": "antiferromagnetic"}, "notes_on_the_results": {"notes": ["With 2% less and more volume (steps of 0.02 in ln V), and the shape and atoms relaxed, in the same magnetic order, the pressure changes by +2.34 and −2.13 GPa, which is a bulk modulus of 112 GPa.", "The integral of the spin density's size, which is 0.28 μB per atom, changes by −4.20% when squeezed and by +4.30% when stretched, so d ln m/d ln V is 2.13.", "The remaining notes are on the crystal's structure and ground state.", "Only some starts reach its moments, and DFT often gives such a metal moments that the real one lacks, so this one's may not be real."]}, "run_times": {"this_property": ["r²SCAN relaxation in a fixed cell, 3 runs (8 atoms, 9×9×9 k-mesh, spin-polarised, 1 step): 8 to 14 s each on 16 vCPUs (AMD EPYC), summing to 31 s."]}}